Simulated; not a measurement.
{"formula": "CrTi2O5", "space_group": "P-1", "property": "relaxed structure and formation energy", "method": {"name": "r²SCAN+U (U = 1 eV on Cr and 1.4 eV on Ti)", "program": "dft", "known_error": "On oxides and halides with a U in our tests, it missed measured formation enthalpies by 0.03 eV per atom and volumes by 1% on average. Its competing phases and elements may have used any of our builds. Put on one zero, their energies agreed within 0.13 meV per atom in nine of ten, but about one magnetic run in fifty ended in another state."}, "notes": ["A learned potential took the relaxation's first steps, and DFT finished it. No distortion of lower symmetry was looked for, except any that an order of spins or orbitals brings, so the crystal may be unstable against one.", "The hull is built from a list of measured and predicted phases of these elements, in the same method. Most of those were relaxed by a learned potential and then loosely by DFT, which in a few left the potential's cell as it was.", "The energies of the metals with a U, and of O₂, F₂ and Cl₂, each have a shift that is fitted to measured formation enthalpies.", "A label such as Cr1 counts that element's sites, in the structure's order.", "The formation energy is relative to Cr's fitted energy, Ti's fitted energy and O₂'s fitted energy.", "Its gap is called direct or indirect in the zone of the magnetic cell, which is twice as large as the crystal's primitive cell and folds its bands.", "In our tests on oxides, the gap in r²SCAN with a U missed measured ones by 0.5 eV on average, and was about as often too wide as too narrow.", "r²SCAN+U can choose the wrong magnetic order, or give one to a crystal that really has none.", "With a U, an order of the d orbitals can distort a crystal far more than it really does."], "caution": "Some of these results are doubtful; see the notes after them.", "structure": {"cell": {"a": 5.026, "b": 5.705, "c": 7.045, "alpha": 70.32, "beta": 89.63, "gamma": 64.13}, "sites": [["Cr", "1a", 0, 0, 0], ["Cr", "1b", 0, 0, 0.5], ["Ti", "2i", 0.3601, 0.2705, 0.2731], ["Ti", "2i", 0.3756, 0.2655, 0.7733], ["O", "2i", 0.0485, 0.6177, 0.1535], ["O", "2i", 0.1922, 0.0079, 0.2482], ["O", "2i", 0.2549, 0.1689, 0.5428], ["O", "2i", 0.3468, 0.6325, 0.656], ["O", "2i", 0.4128, 0.8531, 0.9346]], "relaxed_in": "r²SCAN+U (U = 1 eV on Cr and 1.4 eV on Ti)", "before_relaxation": {"source": "a calculated one from the Materials Project", "space_group": "C2/c", "cell": {"a": 10.31, "b": 5.2, "c": 7.068, "beta": 109.21}, "sites": [["Cr", "4a", 0, 0, 0], ["Ti", "8f", 0.1343, 0.483, 0.2204], ["O", "4e", 0, 0.2079, 0.25], ["O", "8f", 0.0833, 0.3544, 0.943], ["O", "8f", 0.2042, 0.1874, 0.6705]]}}, "values": {"formation_energy_eV_per_atom": -2.972, "energy_above_hull_meV_per_atom": 0, "band_gap_eV": 0.85, "gap_is_direct": false, "least_direct_gap_eV": 0.87, "density_g_per_cm3": 4.48, "volume_Å3_per_atom": 10.55, "magnetic_order": "antiferromagnetic", "kind_of_order_is_decided_in_this_method": false, "net_moment_μB_per_formula_unit": 0.0, "dimensions_of_bonding": 3, "is_polar": false, "nearest_neighbours_Å": {"Ti–O": 1.81, "Cr–O": 1.98}, "neighbours": {"Cr1 and Cr2": "6 O at 1.98 to 2.03 Å [CrO₆ octahedron, angles 81 to 99°]", "Ti1": "6 O at 1.81 to 2.31 Å [TiO₆ octahedron, uneven bonds, angles 75 to 110°]", "Ti2": "6 O at 1.91 to 2.16 Å [TiO₆ octahedron, uneven bonds, angles 76 to 108°]", "O1": "2 Ti at 1.81 and 2.06 Å and 1 Cr at 1.98 Å", "O2": "2 Cr at 2.01 and 2.03 Å and 2 Ti at 2.07 and 2.09 Å", "O3": "3 Ti (1 at 1.93, 1 at 2.05 and 1 at 2.31 Å) and 1 Cr at 1.98 Å", "O4": "2 Ti at 1.91 Å and 1 Cr at 1.98 Å", "O5": "3 Ti (1 at 1.98, 1 at 2.07 and 1 at 2.16 Å) and 1 Cr at 1.99 Å"}, "shortest_distances_of_other_pairs_Å": {"Ti–Ti": 2.89, "Cr–Ti": 2.99, "Cr–Cr": 3.52}, "lowest_mixture_of_other_formulas": [{"formula": "Ti3O5", "space_group": "Cmc2_1", "share_of_atoms": 0.5, "formation_energy_eV_per_atom": -3.22, "structure_is_from": "our own calculations"}, {"formula": "Cr2O3", "space_group": "R-3c", "share_of_atoms": 0.312, "formation_energy_eV_per_atom": -2.375, "structure_is_from": "the Materials Project"}, {"formula": "TiO2", "space_group": "I4_1/amd", "share_of_atoms": 0.188, "formation_energy_eV_per_atom": -3.301, "structure_is_from": "the Materials Project"}], "energy_above_that_mixture_meV_per_atom": -1}, "measured": ["Measured on Ti2CrO5 (C2/c): volume 10.37 Å³/atom (diffraction)."], "notes_on_the_results": {"notes": ["As its structure relaxed, its spins took another pattern, or gathered on other atoms, than in any order that was first compared. In most such crystals with a gap, another of our runs found a state with parallel spins that lay nearly as low, or lower. So its lead over parallel spins may not measure their coupling, and the kind of order isn't decided.", "The crystal's relaxation began in space group C2/c with 16 atoms in the primitive cell, and didn't keep that symmetry.", "Through its 6 O, each Cr shares edges with 4 Ti, and corners with 2 Cr (Cr–O–Cr 122°) and 6 Ti. Through its 6 O, each Ti shares a face with 1 Ti, edges with 2 Cr and 1 Ti, and corners with 3 Cr and 4 Ti (Ti–O–Ti 121 to 124°).", "The Ti₃O₅ in the mixture lies 24 meV per atom below a measured form, which is in space group C2/m (COD 2310725).", "The TiO₂ in the mixture lies 8 meV per atom below its usual form, which is in space group P4_2/mnm (COD 9001681).", "Another structure of this formula, one from the Materials Project in space group Cc, lies 5 meV per atom above the crystal, which counts as a tie, and has nearly the same volume.", "Against the structure on which the magnetic orders were first compared, the lowest one's relaxation strains the crystal by up to 1.0% and shifts atoms by up to 0.09 Å.", "Occupations of the d shells' natural orbitals, out of 1 for each spin, with U = 1 eV on Cr and 1.4 eV on Ti: Cr1, majority 0.98 × 2, 0.97, 0.30, 0.29 and minority 0.24, 0.23, 0.11, 0.09, 0.08; Cr2, majority 0.98 × 2, 0.97, 0.31, 0.30 and minority 0.24, 0.23, 0.09, 0.08 × 2; Ti2, majority 0.92, 0.24, 0.20, 0.13, 0.10 and minority 0.22, 0.19, 0.12, 0.10, 0.07; Ti1, majority 0.29, 0.28, 0.25, 0.17, 0.15 and minority 0.28, 0.27, 0.20, 0.16, 0.14.", "The electrons with a U may settle in several states, and this is the lowest that a search found in this cell. The orbitals with a U have less symmetry than the starting structure, and the atoms were free to follow."]}, "run_times": {"relaxation_and_ground_state": ["r²SCAN+U single point, 3 runs (16 atoms): from 8 s to 25 s (both of those: 72 k-points, spin-polarised) on 4 vCPUs, summing to 49 s.", "r²SCAN+U single point, 51 runs: from 6 s (16 atoms, 120 k-points, light settings) to 3.0 min (64 atoms, 60 k-points, spin-polarised, light settings) on 16 vCPUs, summing to 26 min.", "r²SCAN+U single point (16 atoms, 540 k-points, spin-polarised): 7 s on one H100 GPU.", "r²SCAN+U search for the lowest filling of the orbitals, 3 runs (spin-polarised, light settings): from 6 s (16 atoms, 15 k-points) to 1.7 min (16 atoms, 18 k-points) on 4 vCPUs, summing to 2.5 min.", "r²SCAN+U relaxation, 2 runs (16 atoms, spin-polarised): 62 s (240 k-points, 2 steps) and 4.7 min (120 k-points, 15 steps) on 4 vCPUs.", "r²SCAN+U relaxation, 10 runs (spin-polarised): from 30 s (16 atoms, 120 k-points, 9 steps) to 9.3 min (64 atoms, 72 k-points, 10 steps) on 16 vCPUs (AMD EPYC), summing to 24 min.", "r²SCAN+U single point, 22 runs (spin-polarised): from 16 s (16 atoms, 200 k-points, light settings) to 17 min (64 atoms, 72 k-points) on 16 vCPUs, summing to 75 min.", "r²SCAN+U single point with band energies, 2 runs (32 atoms, 120 k-points, spin-polarised): 1.7 min (bands at 76 k-points) and 2.4 min (bands at 203 k-points) on 16 vCPUs (AMD EPYC).", "Together these used 35 vCPU-hours and 7 s of an H100."]}}